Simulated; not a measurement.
{"material": "monolayer PdSe₂ on 1T-TaSe₂", "family": "contacts to monolayer semiconductors", "design": {"channel": "PdSe2", "contact": "1T-TaSe2", "face": null}, "system": "monolayer PdSe₂ on 1T-TaSe₂", "channel": "PdSe₂", "contact": "1T-TaSe₂", "contact_structure": "1T", "contact_face": "(0001)", "method": "One unstrained sheet on a slab of the contact, relaxed in r²SCAN+rVV10 by our DFT code, with 0.1 eV of Gaussian smearing, from a structure that the learned potential PET-MAD had chosen and relaxed. The Fermi level and the electrostatic potential are from r²SCAN+rVV10 single points in our DFT code. The work of separation is from r²SCAN+rVV10 single points on the whole and its two parts, in our DFT code. The free sheet's HSE06 band edges, from our DFT code, with corrections for spin–orbit coupling and the k-mesh from r²SCAN+rVV10 in VASP 6.6.1 (our patched build), are placed by the electrostatic potential at the sheet's innermost atoms. The values are the cells' weighted mean. The contact's top face has distorted and its underside hasn't, so the change in the vacuum level is counted from that top face, with the sheet removed and the contact's atoms left in place. That face's work function is from a single point on each bare slab, in r²SCAN+rVV10 in our DFT code, and wasn't checked against experiment.", "check_against_measurements": {"summary": "Against published spectra of 18 monolayers on clean conductors (such as those of Bruix et al.), hole barriers were 0.20 eV off (root mean square, and 0.64 at worst), and the change from one channel to another 0.13 eV off, while three monolayer transistors' electron barriers (Xing et al. and Liu et al.) were 0.16 to 0.63 eV under the calculated ones. The change from one contact to another is much less sure: in those spectra it was 0.23 eV off, no better than predicting no change (0.20), and in devices, mostly of thicker flakes that were calculated as one sheet, it was 0.34 eV off against 0.42, a gain that rests on one laboratory's series, with only 5 of 14 large calculated changes measured at half their size or more. One more measured contact gave no result, as its relaxation didn't settle. A later comparison, with one spectrum each of MoSSe, WSSe, PtTe₂, phosphorene, arsenene and PbI₂ (such as that of Sakano et al.), was worse: their hole barriers were 0.38 eV off (0.73 for phosphorene), and a change of channel 0.41 eV, against 0.73 for predicting none. Beyond those, only the dichalcogenides of Mo and W, PtSe₂, InSe and GaSe were compared. The other properties, the metallic compounds and most of the other contacts weren't.", "properties": {"electron barrier": {"bar": "missed, with an error of 0.23 eV in a change of contact in spectra, against 0.20 for predicting no change, though it met the bar in devices and, over all the spectra, for a change of channel", "least_change_taken_as_resolved": "0.45 eV"}, "hole barrier": {"bar": "missed, with an error of 0.23 eV in a change of contact in spectra, against 0.20 for predicting no change, though it met the bar in devices and, over all the spectra, for a change of channel", "least_change_taken_as_resolved": "0.45 eV"}}, "failed": {"a barrier's change between two contacts, against spectra": "an error in a change of 0.23 eV, against a bar of 0.40 and 0.20 for predicting no change, though it beat that against devices"}}, "limits": "This is an ideal, clean and static contact to an undoped sheet, unlike a metal that is evaporated straight onto one. The free sheet's edges are moved rigidly, which leaves out the contact's screening of the gap and the mixing of their states. Barriers read from transistors can be far lower. Only pure Fe, Co and Ni have spin, and no charge density wave is looked for, though a contact's free top layer can relax into one. The sheet can shift one thin slab's work function by up to about 0.3 eV.", "definitions": "The electron barrier is the sheet's conduction edge less the Fermi level, and the hole barrier the Fermi level less its valence edge. The spacing is between the two facing planes of atoms. The work of separation parts the two without letting either relax.", "free_sheet": {"structure": "pentagonal", "lattice_A": [5.642, 5.847], "ionisation_energy_eV": 5.971, "electron_affinity_eV": 3.726}, "values": {"electron_barrier_eV": 1.227, "hole_barrier_eV": 1.018, "work_function_of_slab_underside_eV": 4.847, "work_function_of_bare_top_face_eV": 4.971, "vacuum_level_change_on_adding_sheet_eV": 0.01, "rigid_work_of_separation_J_per_m2": 0.289, "spacing_between_outer_planes_A": 3.136}, "cells": [{"contact_thickness": "2 layers", "contact_strains": [-0.029, -0.0317], "area_A2": 98.95, "weight": 0.422, "values": {"electron_barrier_eV": 1.174, "hole_barrier_eV": 1.071, "work_function_of_slab_underside_eV": 4.822, "work_function_of_bare_top_face_eV": 4.916, "vacuum_level_change_on_adding_sheet_eV": 0.015, "rigid_work_of_separation_J_per_m2": 0.316, "spacing_between_outer_planes_A": 3.059}, "largest_force_eV_per_A": 0.035, "structure_from_learned_potential": {"cell_A": [[0.0, 5.847, 0.0], [-16.925, 0.0, 0.0], [0.0, 0.0, 28.626]], "symbols": ["Se", "Se", "Pd", "Pd", "Se", "Se", "Se", "Se", "Pd", "Pd", "Se", "Se", "Se", "Se", "Pd", "Pd", "Se", "Se", "Se", "Se", "Se", "Se", "Se", "Se", "Se", "Se", "Se", "Se", "Ta", "Ta", "Ta", "Ta", "Ta", "Ta", "Ta", "Ta", "Ta", "Ta", "Se", "Se", "Se", "Se", "Se", "Se", "Se", "Se", "Se", "Se", "Se", "Se", "Se", "Se", "Se", "Se", "Se", "Se", "Se", "Se", "Ta", "Ta", "Ta", "Ta", "Ta", "Ta", "Ta", "Ta", "Ta", "Ta", "Se", "Se", "Se", "Se", "Se", "Se", "Se", "Se", "Se", "Se"], "positions_A": [[-13.468, 0.29, 21.589], [-11.845, 3.214, 21.59], [-11.252, 0.981, 20.806], [-8.42, 3.907, 20.82], [-10.645, 4.582, 20.067], [-9.018, 1.657, 20.086], [-7.826, 0.293, 21.614], [-6.206, 3.227, 21.607], [-5.608, 0.992, 20.835], [-2.779, 3.915, 20.844], [-4.998, 4.6, 20.097], [-3.382, 1.675, 20.104], [-2.182, 0.302, 21.622], [-0.56, 3.22, 21.626], [0.03, 0.988, 20.833], [2.861, 3.902, 20.811], [0.627, 4.584, 20.096], [2.253, 1.658, 20.069], [-1.668, 2.882, 17.056], [-0.031, 0.003, 16.953], [-5.1, 2.86, 16.936], [-3.363, -0.016, 16.902], [-8.424, 2.879, 16.92], [-6.771, -0.094, 17.025], [-11.86, 2.883, 17.041], [-10.167, 0.007, 16.892], [-15.225, 2.98, 16.87], [-13.495, -0.009, 16.967], [-3.324, 2.053, 15.282], [-1.698, 4.69, 15.276], [-6.759, 1.709, 15.27], [-5.074, 4.843, 15.284], [-10.196, 2.082, 15.271], [-8.472, 4.858, 15.267], [-13.516, 1.92, 15.266], [-11.816, 4.702, 15.273], [-0.025, 1.95, 15.263], [-15.227, 5.083, 15.28], [-1.7, 0.924, 13.636], [0.046, 3.917, 13.6], [-5.029, 0.942, 13.598], [-3.391, 3.894, 13.532], [-8.492, 0.956, 13.588], [-6.762, 3.805, 13.66], [-11.827, 0.933, 13.635], [-10.141, 3.907, 13.51], [-15.228, 1.035, 13.529], [-13.573, 3.912, 13.614], [-1.692, 2.923, 10.373], [0.0, 0.0, 10.373], [-5.077, 2.923, 10.373], [-3.385, 0.0, 10.373], [-8.462, 2.923, 10.373], [-6.77, 0.0, 10.373], [-11.847, 2.923, 10.373], [-10.155, 0.0, 10.373], [-15.232, 2.923, 10.373], [-13.54, 0.0, 10.373], [-3.385, 1.949, 8.69], [-1.692, 4.872, 8.69], [-6.77, 1.949, 8.69], [-5.077, 4.872, 8.69], [-10.155, 1.949, 8.69], [-8.462, 4.872, 8.69], [-13.54, 1.949, 8.69], [-11.847, 4.872, 8.69], [0.0, 1.949, 8.69], [-15.232, 4.872, 8.69], [-1.692, 0.974, 7.0], [0.0, 3.898, 7.0], [-5.077, 0.974, 7.0], [-3.385, 3.898, 7.0], [-8.462, 0.974, 7.0], [-6.77, 3.898, 7.0], [-11.847, 0.974, 7.0], [-10.155, 3.898, 7.0], [-15.232, 0.974, 7.0], [-13.54, 3.898, 7.0]]}, "structure_after_dft": {"cell_A": [[0.0, 5.847, 0.0], [-16.925, 0.0, 0.0], [0.0, 0.0, 28.626]], "symbols": ["Se", "Se", "Pd", "Pd", "Se", "Se", "Se", "Se", "Pd", "Pd", "Se", "Se", "Se", "Se", "Pd", "Pd", "Se", "Se", "Se", "Se", "Se", "Se", "Se", "Se", "Se", "Se", "Se", "Se", "Ta", "Ta", "Ta", "Ta", "Ta", "Ta", "Ta", "Ta", "Ta", "Ta", "Se", "Se", "Se", "Se", "Se", "Se", "Se", "Se", "Se", "Se", "Se", "Se", "Se", "Se", "Se", "Se", "Se", "Se", "Se", "Se", "Ta", "Ta", "Ta", "Ta", "Ta", "Ta", "Ta", "Ta", "Ta", "Ta", "Se", "Se", "Se", "Se", "Se", "Se", "Se", "Se", "Se", "Se"], "positions_A": [[-13.499, 0.242, 21.475], [-11.896, 3.166, 21.487], [-11.292, 0.945, 20.699], [-8.462, 3.878, 20.713], [-10.689, 4.555, 19.963], [-9.062, 1.636, 19.974], [-7.866, 0.253, 21.504], [-6.264, 3.194, 21.519], [-5.651, 0.972, 20.753], [-2.813, 3.896, 20.747], [-5.034, 4.592, 20.02], [-3.434, 1.671, 20.019], [-2.196, 0.272, 21.509], [-0.595, 3.176, 21.489], [0.0, 0.955, 20.694], [2.828, 3.867, 20.687], [0.6, 4.558, 19.957], [2.226, 1.631, 19.944], [-1.689, 2.892, 16.911], [-0.006, 0.075, 16.874], [-5.049, 2.835, 16.963], [-3.377, -0.115, 17.003], [-8.461, 3.001, 16.88], [-6.725, 0.022, 16.898], [-11.839, 2.824, 16.992], [-10.153, -0.02, 16.874], [-15.178, 2.951, 16.854], [-13.506, -0.076, 16.955], [-3.395, 1.684, 15.255], [-1.693, 4.844, 15.232], [-6.81, 2.072, 15.244], [-5.008, 4.689, 15.244], [-10.134, 1.947, 15.224], [-8.393, 5.099, 15.224], [-13.456, 1.766, 15.223], [-11.853, 4.621, 15.234], [0.046, 2.18, 15.222], [-15.279, 5.014, 15.238], [-1.659, 0.965, 13.579], [0.019, 3.967, 13.478], [-5.086, 0.905, 13.612], [-3.358, 3.788, 13.588], [-8.433, 1.041, 13.476], [-6.758, 3.926, 13.524], [-11.807, 0.88, 13.573], [-10.111, 3.901, 13.565], [-15.227, 1.014, 13.519], [-13.552, 3.841, 13.601], [-1.692, 2.923, 10.47], [0.0, 0.0, 10.47], [-5.077, 2.923, 10.47], [-3.385, 0.0, 10.47], [-8.462, 2.923, 10.47], [-6.77, 0.0, 10.47], [-11.847, 2.923, 10.47], [-10.155, 0.0, 10.47], [-15.232, 2.923, 10.47], [-13.54, 0.0, 10.47], [-3.385, 1.949, 8.796], [-1.692, 4.872, 8.796], [-6.77, 1.949, 8.796], [-5.077, 4.872, 8.796], [-10.155, 1.949, 8.796], [-8.462, 4.872, 8.796], [-13.54, 1.949, 8.796], [-11.847, 4.872, 8.796], [0.0, 1.949, 8.796], [-15.232, 4.872, 8.796], [-1.692, 0.974, 7.11], [0.0, 3.898, 7.11], [-5.077, 0.974, 7.11], [-3.385, 3.898, 7.11], [-8.462, 0.974, 7.11], [-6.77, 3.898, 7.11], [-11.847, 0.974, 7.11], [-10.155, 3.898, 7.11], [-15.232, 0.974, 7.11], [-13.54, 3.898, 7.11]]}}, {"contact_thickness": "2 layers", "contact_strains": [0.0342, 0.0101], "area_A2": 164.92, "weight": 0.578, "values": {"electron_barrier_eV": 1.265, "hole_barrier_eV": 0.98, "work_function_of_slab_underside_eV": 4.866, "work_function_of_bare_top_face_eV": 5.011, "vacuum_level_change_on_adding_sheet_eV": 0.006, "rigid_work_of_separation_J_per_m2": 0.269, "spacing_between_outer_planes_A": 3.192}, "largest_force_eV_per_A": 0.021, "structure_from_learned_potential": {"cell_A": [[-11.283, 5.847, 0.0], [-5.642, -11.693, 0.0], [0.0, 0.0, 28.398]], "symbols": ["Se", "Se", "Pd", "Pd", "Se", "Se", "Se", "Se", "Pd", "Pd", "Se", "Se", "Se", "Se", "Pd", "Pd", "Se", "Se", "Se", "Se", "Pd", "Pd", "Se", "Se", "Se", "Se", "Pd", "Pd", "Se", "Se", "Se", "Se", "Se", "Se", "Se", "Se", "Se", "Se", "Se", "Se", "Se", "Se", "Se", "Se", "Se", "Ta", "Ta", "Ta", "Ta", "Ta", "Ta", "Ta", "Ta", "Ta", "Ta", "Ta", "Ta", "Ta", "Ta", "Ta", "Se", "Se", "Se", "Se", "Se", "Se", "Se", "Se", "Se", "Se", "Se", "Se", "Se", "Se", "Se", "Se", "Se", "Se", "Se", "Se", "Se", "Se", "Se", "Se", "Se", "Se", "Se", "Se", "Se", "Se", "Ta", "Ta", "Ta", "Ta", "Ta", "Ta", "Ta", "Ta", "Ta", "Ta", "Ta", "Ta", "Ta", "Ta", "Ta", "Se", "Se", "Se", "Se", "Se", "Se", "Se", "Se", "Se", "Se", "Se", "Se", "Se", "Se", "Se"], "positions_A": [[-20.082, -6.14, 21.395], [-18.486, -3.219, 21.345], [-17.886, -5.449, 20.554], [-15.055, -2.534, 20.553], [-17.29, -1.844, 19.826], [-15.672, -4.76, 19.77], [-20.12, -0.316, 21.341], [-18.502, 2.617, 21.398], [-17.892, 0.388, 20.603], [-15.047, 3.313, 20.634], [-17.271, 3.988, 19.908], [-15.654, 1.067, 19.905], [-14.46, -6.138, 21.269], [-12.834, -3.243, 21.302], [-12.239, -5.464, 20.485], [-9.416, -2.535, 20.564], [-11.635, -1.851, 19.805], [-9.996, -4.784, 19.794], [-14.443, -0.321, 21.397], [-12.809, 2.634, 21.342], [-12.246, 0.388, 20.568], [-9.432, 3.321, 20.508], [-11.666, 4.005, 19.774], [-10.034, 1.072, 19.802], [-8.843, -0.292, 21.339], [-7.22, 2.638, 21.32], [-6.614, 0.389, 20.593], [-3.779, 3.3, 20.546], [-6.003, 3.966, 19.767], [-4.375, 1.042, 19.858], [0.092, 0.008, 16.518], [-3.369, -1.029, 16.661], [-4.207, -4.524, 16.48], [-4.864, -8.144, 16.506], [-5.891, 1.233, 16.697], [-6.798, -2.294, 16.57], [-7.554, -5.872, 16.61], [-8.252, -9.31, 16.819], [-8.472, 3.545, 16.582], [-9.293, -0.003, 16.528], [-10.146, -3.465, 16.754], [-10.789, -6.923, 16.672], [-12.055, 2.304, 16.47], [-12.845, -1.165, 16.516], [-13.444, -4.607, 16.711], [-2.007, 0.63, 15.052], [-5.428, -0.693, 15.009], [-6.499, -4.263, 15.002], [-7.09, -7.966, 15.0], [-7.694, 1.51, 14.978], [-8.87, -2.149, 14.984], [-9.569, -5.279, 15.002], [-10.137, -8.852, 15.051], [-10.468, 3.707, 15.125], [-11.287, 0.084, 15.035], [-11.998, -3.204, 14.996], [-12.609, -6.355, 15.021], [-2.907, -2.76, 14.919], [-3.746, -6.424, 14.941], [-15.294, -4.294, 15.003], [-1.294, -1.475, 13.508], [-4.882, -2.707, 13.406], [-5.658, -6.225, 13.393], [-6.172, -9.749, 13.431], [-7.406, -0.421, 13.382], [-8.226, -3.898, 13.212], [-8.918, -7.34, 13.37], [-3.996, 0.816, 13.456], [-9.954, 1.887, 13.486], [-10.779, -1.618, 13.278], [-11.472, -5.021, 13.223], [-6.564, 3.208, 13.462], [-13.408, 0.853, 13.541], [-14.142, -2.659, 13.468], [-14.834, -6.264, 13.506], [0.0, 0.0, 10.189], [-3.385, -1.169, 10.189], [-4.137, -4.677, 10.189], [-4.889, -8.185, 10.189], [-6.018, 1.169, 10.189], [-6.77, -2.339, 10.189], [-7.522, -5.847, 10.189], [-8.274, -9.354, 10.189], [-8.65, 3.508, 10.189], [-9.403, 0.0, 10.189], [-10.155, -3.508, 10.189], [-10.907, -7.016, 10.189], [-12.035, 2.339, 10.189], [-12.788, -1.169, 10.189], [-13.54, -4.677, 10.189], [-2.006, 0.39, 8.594], [-5.391, -0.78, 8.594], [-6.143, -4.288, 8.594], [-6.895, -7.795, 8.594], [-8.024, 1.559, 8.594], [-8.776, -1.949, 8.594], [-9.528, -5.457, 8.594], [-10.28, -8.965, 8.594], [-10.656, 3.898, 8.594], [-11.408, 0.39, 8.594], [-12.161, -3.118, 8.594], [-12.913, -6.626, 8.594], [-2.758, -3.118, 8.594], [-3.51, -6.626, 8.594], [-15.546, -4.288, 8.594], [-1.379, -1.559, 7.0], [-4.764, -2.728, 7.0], [-5.516, -6.236, 7.0], [-6.268, -9.744, 7.0], [-7.397, -0.39, 7.0], [-8.149, -3.898, 7.0], [-8.901, -7.406, 7.0], [-4.012, 0.78, 7.0], [-10.029, 1.949, 7.0], [-10.782, -1.559, 7.0], [-11.534, -5.067, 7.0], [-6.644, 3.118, 7.0], [-13.414, 0.78, 7.0], [-14.167, -2.728, 7.0], [-14.919, -6.236, 7.0]]}, "structure_after_dft": {"cell_A": [[-11.283, 5.847, 0.0], [-5.642, -11.693, 0.0], [0.0, 0.0, 28.398]], "symbols": ["Se", "Se", "Pd", "Pd", "Se", "Se", "Se", "Se", "Pd", "Pd", "Se", "Se", "Se", "Se", "Pd", "Pd", "Se", "Se", "Se", "Se", "Pd", "Pd", "Se", "Se", "Se", "Se", "Pd", "Pd", "Se", "Se", "Se", "Se", "Se", "Se", "Se", "Se", "Se", "Se", "Se", "Se", "Se", "Se", "Se", "Se", "Se", "Ta", "Ta", "Ta", "Ta", "Ta", "Ta", "Ta", "Ta", "Ta", "Ta", "Ta", "Ta", "Ta", "Ta", "Ta", "Se", "Se", "Se", "Se", "Se", "Se", "Se", "Se", "Se", "Se", "Se", "Se", "Se", "Se", "Se", "Se", "Se", "Se", "Se", "Se", "Se", "Se", "Se", "Se", "Se", "Se", "Se", "Se", "Se", "Se", "Ta", "Ta", "Ta", "Ta", "Ta", "Ta", "Ta", "Ta", "Ta", "Ta", "Ta", "Ta", "Ta", "Ta", "Ta", "Se", "Se", "Se", "Se", "Se", "Se", "Se", "Se", "Se", "Se", "Se", "Se", "Se", "Se", "Se"], "positions_A": [[-20.078, -6.211, 21.323], [-18.506, -3.295, 21.294], [-17.894, -5.506, 20.485], [-15.067, -2.588, 20.483], [-17.306, -1.885, 19.789], [-15.692, -4.796, 19.696], [-20.129, -0.391, 21.318], [-18.527, 2.554, 21.358], [-17.907, 0.329, 20.585], [-15.052, 3.252, 20.579], [-17.275, 3.932, 19.864], [-15.682, 1.015, 19.866], [-14.462, -6.203, 21.18], [-12.848, -3.309, 21.204], [-12.247, -5.526, 20.413], [-9.425, -2.594, 20.504], [-11.627, -1.902, 19.714], [-9.993, -4.843, 19.754], [-14.427, -0.393, 21.32], [-12.812, 2.564, 21.25], [-12.248, 0.329, 20.474], [-9.44, 3.267, 20.422], [-11.669, 3.967, 19.686], [-10.045, 1.03, 19.708], [-8.852, -0.352, 21.254], [-7.253, 2.564, 21.266], [-6.623, 0.329, 20.535], [-3.791, 3.237, 20.505], [-6.012, 3.907, 19.726], [-4.389, 0.991, 19.792], [0.136, 0.033, 16.453], [-3.362, -1.025, 16.634], [-4.17, -4.483, 16.485], [-4.831, -8.122, 16.429], [-5.917, 1.336, 16.692], [-6.761, -2.257, 16.475], [-7.559, -5.832, 16.569], [-8.283, -9.279, 16.697], [-8.455, 3.586, 16.634], [-9.262, -0.01, 16.464], [-10.133, -3.486, 16.694], [-10.826, -6.87, 16.73], [-11.981, 2.344, 16.377], [-12.805, -1.163, 16.429], [-13.389, -4.602, 16.75], [-1.962, 0.556, 15.036], [-5.425, -0.456, 14.976], [-6.4, -4.308, 14.977], [-7.069, -7.918, 14.96], [-7.718, 1.73, 14.92], [-8.854, -2.199, 14.958], [-9.687, -5.388, 14.938], [-10.288, -8.666, 15.01], [-10.326, 3.761, 15.032], [-11.239, 0.118, 14.993], [-12.032, -3.314, 14.92], [-12.652, -6.35, 14.953], [-2.801, -2.723, 14.874], [-3.703, -6.331, 14.914], [-15.146, -4.278, 14.97], [-1.252, -1.433, 13.418], [-4.82, -2.601, 13.426], [-5.609, -6.198, 13.328], [-6.145, -9.713, 13.433], [-7.395, -0.344, 13.409], [-8.207, -3.939, 13.229], [-8.904, -7.338, 13.302], [-3.968, 0.932, 13.44], [-9.93, 1.917, 13.392], [-10.761, -1.625, 13.256], [-11.488, -5.042, 13.113], [-6.559, 3.268, 13.298], [-13.367, 0.889, 13.485], [-14.095, -2.627, 13.41], [-14.812, -6.232, 13.392], [0.0, 0.0, 10.284], [-3.385, -1.169, 10.284], [-4.137, -4.677, 10.284], [-4.889, -8.185, 10.284], [-6.018, 1.169, 10.284], [-6.77, -2.339, 10.284], [-7.522, -5.847, 10.284], [-8.274, -9.354, 10.284], [-8.65, 3.508, 10.284], [-9.403, 0.0, 10.284], [-10.155, -3.508, 10.284], [-10.907, -7.016, 10.284], [-12.035, 2.339, 10.284], [-12.788, -1.169, 10.284], [-13.54, -4.677, 10.284], [-2.006, 0.39, 8.687], [-5.391, -0.78, 8.687], [-6.143, -4.288, 8.687], [-6.895, -7.795, 8.687], [-8.024, 1.559, 8.687], [-8.776, -1.949, 8.687], [-9.528, -5.457, 8.687], [-10.28, -8.965, 8.687], [-10.656, 3.898, 8.687], [-11.408, 0.39, 8.687], [-12.161, -3.118, 8.687], [-12.913, -6.626, 8.687], [-2.758, -3.118, 8.687], [-3.51, -6.626, 8.687], [-15.546, -4.288, 8.687], [-1.379, -1.559, 7.082], [-4.764, -2.728, 7.082], [-5.516, -6.236, 7.082], [-6.268, -9.744, 7.082], [-7.397, -0.39, 7.082], [-8.149, -3.898, 7.082], [-8.901, -7.406, 7.082], [-4.012, 0.78, 7.082], [-10.029, 1.949, 7.082], [-10.782, -1.559, 7.082], [-11.534, -5.067, 7.082], [-6.644, 3.118, 7.082], [-13.414, 0.78, 7.082], [-14.167, -2.728, 7.082], [-14.919, -6.236, 7.082]]}}], "notes_on_the_results": {"notes": ["in the first cell, the contact's top layer has distorted, by up to 0.25 Å, as in a charge density wave that fits this cell or by the sheet's pull, while the slab's bottom was held flat, so the barriers include any change that this makes in the contact", "in the second cell, the contact's top layer has distorted, by up to 0.36 Å, as in a charge density wave that fits this cell or by the sheet's pull, while the slab's bottom was held flat, so the barriers include any change that this makes in the contact"]}, "run_times": ["starting structure from the learned potential PET-MAD, 2 runs (78 to 120 atoms): 58 to 86 s each on 16 vCPUs (AMD EPYC).", "r²SCAN+rVV10 relaxation in our DFT code (78 atoms): 3,120 s on 16 vCPUs (AMD EPYC).", "r²SCAN+rVV10 single point in our DFT code, 2 runs (78 to 120 atoms): 72 to 160 s each on 60 vCPUs (AMD EPYC).", "r²SCAN+rVV10 single points on the whole and its two parts in our DFT code (78 atoms): 293 s on 16 vCPUs (AMD EPYC).", "r²SCAN+rVV10 relaxation in our DFT code (120 atoms): 2,265 s on 60 vCPUs (AMD EPYC).", "r²SCAN+rVV10 single points on the whole and its two parts in our DFT code (120 atoms): 298 s on 60 vCPUs (AMD EPYC).", "single point in r²SCAN+rVV10, in our DFT code, 2 runs (60 to 90 atoms): 73 to 405 s each on 16 vCPUs (AMD EPYC, Intel Xeon)."]}